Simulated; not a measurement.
{"material": "amorphous Ni₅₄Co₂₇Zr₁₉", "nominal_atomic_percent": {"Co": 27.0, "Ni": 54.0, "Zr": 19.0}, "how_its_cells_were_made": "The learned potential PET-OMat-S 1.0 cooled 6 melts of about 100 atoms (starting temperature 1700 to 2000 K) at 14 to 15 K/ps, with its pressure corrected to DFT's, to 45% of their starting temperature, and then to 300 K in a few ps. VASP, in r²SCAN at one k-point, with collinear spin from a ferromagnetic start, then relaxed each glass's atoms and volume at 0 K. So fast a quench leaves more disorder than a real glass has, and the composition may really crystallise or unmix.", "cell": "Number 2 of 6. One cell's values scatter about the glass's.", "atoms_in_the_cell": {"Co": 28, "Ni": 55, "Zr": 19}, "structure": {"method": "A learned potential's quench, relaxed in r²SCAN by VASP.", "cubic_cell_side_angstrom": 10.888, "positions_angstrom": {"Co": [[1.82, 5.4, 5.72], [1.14, 3.44, 4.32], [7.52, 2.13, 5.07], [4.36, 8.82, 4.58], [7.54, 8.78, 6.23], [7.83, 0.14, 1.24], [3.61, 3.86, 5.38], [6.0, 3.69, 0.86], [5.09, 2.1, 5.27], [5.33, 10.08, 0.78], [7.46, 5.49, 8.63], [3.88, 2.41, 7.4], [8.06, 2.55, 0.81], [4.26, 6.16, 5.43], [7.35, 3.35, 9.48], [5.07, 3.14, 9.4], [9.58, 5.73, 9.55], [5.43, 4.17, 7.23], [9.48, 3.31, 4.43], [8.92, 1.73, 2.81], [3.85, 0.64, 1.64], [0.32, 2.18, 2.67], [10.78, 2.07, 9.05], [3.94, 2.83, 0.95], [4.85, 4.04, 3.07], [6.56, 6.23, 6.51], [3.12, 2.45, 3.21], [7.81, 4.09, 6.65]], "Ni": [[6.07, 1.44, 0.06], [1.01, 8.5, 0.54], [8.55, 6.28, 2.38], [2.56, 1.61, 5.43], [6.9, 7.84, 8.48], [0.93, 4.45, 9.47], [4.1, 0.23, 4.07], [8.28, 5.44, 4.74], [10.17, 1.4, 0.41], [2.72, 5.09, 3.49], [3.05, 9.88, 10.83], [8.04, 4.96, 0.46], [3.34, 4.66, 10.05], [6.02, 7.98, 1.34], [8.13, 8.77, 2.15], [6.13, 10.76, 5.39], [6.11, 4.37, 4.94], [8.27, 0.22, 6.54], [1.84, 6.67, 1.86], [2.99, 4.75, 7.72], [6.46, 1.86, 7.39], [3.81, 5.3, 1.35], [2.03, 0.78, 7.72], [0.36, 9.11, 4.01], [4.89, 8.55, 9.7], [4.71, 6.3, 8.14], [9.89, 3.66, 10.6], [10.28, 4.83, 6.0], [0.39, 7.35, 5.72], [4.28, 6.9, 3.01], [9.45, 9.71, 10.79], [9.73, 4.02, 2.09], [7.48, 3.87, 2.93], [6.57, 10.26, 7.88], [1.72, 1.11, 1.0], [9.2, 7.79, 4.32], [8.93, 9.33, 8.33], [5.87, 9.79, 3.02], [6.24, 5.73, 2.05], [10.52, 0.2, 7.51], [9.92, 9.39, 5.99], [7.04, 9.75, 10.14], [9.61, 4.0, 8.24], [1.8, 0.43, 3.45], [10.53, 7.78, 9.61], [0.57, 8.72, 7.72], [2.39, 7.37, 4.37], [0.59, 6.07, 7.81], [4.16, 0.17, 6.62], [10.31, 7.87, 2.05], [2.89, 9.37, 8.35], [3.76, 7.68, 0.72], [10.62, 5.96, 0.7], [2.57, 7.27, 6.95], [9.31, 2.27, 6.8]], "Zr": [[2.4, 2.35, 9.71], [5.57, 5.96, 10.44], [6.05, 1.6, 2.76], [8.2, 10.32, 4.05], [2.29, 7.06, 9.6], [9.13, 6.92, 7.09], [8.37, 0.94, 9.26], [1.46, 4.07, 1.23], [4.94, 8.5, 6.94], [0.78, 10.42, 9.73], [2.77, 9.16, 2.51], [2.06, 9.72, 5.79], [1.05, 3.19, 6.97], [8.24, 7.51, 10.8], [4.64, 0.33, 9.18], [6.61, 7.34, 4.06], [10.69, 0.98, 5.03], [10.61, 10.45, 2.01], [0.01, 5.89, 3.61]]}}, "density": {"method": "The volume that VASP's r²SCAN gave after the learned potential's quench.", "known_error": "Against 31 measured amorphous metals it was 3% high on average, and its root-mean-square error in a change was 9%.", "g_per_cm3": 8.51}}